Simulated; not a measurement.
{"formula": "BaHgS2", "space_group": "Pmc2_1", "property": "the gap and the moments in HISS, a hybrid with two range separations", "method": {"name": "a middle-range hybrid, starting from the crystal as relaxed in r²SCAN+rVV10", "program": "dft", "run_in": "HISS", "in_general": "HISS has exact exchange only at middle range (Lucero et al., 2012). Spin–orbit coupling and zero-point motion are left out. Allowing for those, in our tests it usually beat HSE06 in main-group semiconductors above 1.5 eV (tetrahedral ones mostly within 0.3), copper and silver halides, and wide-gap ionic crystals, though there it stays too narrow. Narrower gaps were too wide, and transition-metal oxides' by up to 3 eV. The DFT code gives the levels and the moments, and our own scripts find the band edges among them.", "caveats": ["The authors of HISS fitted its three parameters partly to the band gaps of a small set of solids, and this crystal may have been among them."]}, "notes": ["The DFT code calculated the crystal as relaxed in r²SCAN+rVV10, with no atom moved, in HISS, which has exact exchange only at middle range, on PBE: at most 36%, where two electrons are 0.8 Å apart, and none where they meet or are far apart."], "structure": {"cell": {"a": 4.218, "b": 14.363, "c": 7.337}, "sites": [["Ba", "2a", 0, 0.1015, 0], ["Ba", "2a", 0, 0.3911, 0.3221], ["Hg", "2b", 0.5, 0.142, 0.5035], ["Hg", "2b", 0.5, 0.3523, 0.8395], ["S", "2a", 0, 0.2234, 0.6155], ["S", "2b", 0.5, 0.0159, 0.2745], ["S", "2b", 0.5, 0.262, 0.1067], ["S", "2b", 0.5, 0.4688, 0.6142]], "relaxed_in": "r²SCAN+rVV10", "starting_structure": "a measured one from the Crystallography Open Database"}, "values": {"band_gap_by_HISS_in_eV": 2.32, "excess_of_the_least_direct_gap_over_the_band_gap_by_HISS_in_eV": 0.07}, "notes_on_the_results": {"notes": ["Band gap (HISS): 2.32 eV, indirect, from a point near k = (0.05, 0, 0) to the zone-boundary point k = (0, 0.5, 0). At their nearest, the two edges' k-points lie 0.23 Å⁻¹ apart. The least direct gap is 2.40 eV, at the zone-boundary point k = (0, 0.5, 0). r²SCAN+rVV10's own gap is 1.44 eV, and its least direct gap is 1.49 eV. Here k is in the reciprocal axes of the conventional cell."]}, "run_times": {"this_calculation": ["HISS single point with band energies (16 atoms, 32 k-points, bands at 4 k-points): 1.7 min on 32 vCPUs (AMD EPYC)."]}}